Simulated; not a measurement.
{"formula": "CsBa2CoO4", "space_group": "Cmcm", "property": "band gap", "method": {"name": "HSE06, without phonons or spin–orbit coupling", "program": "dft", "known_error": "In our tests on 44 magnetic insulators of 3d metals, HSE06 missed the measured gap, mostly an edge of absorption, by 0.7 eV on average, and was usually too wide."}, "notes": ["Whether the gap is direct is judged in the zone of the magnetic cell, which is twice as large as the crystal's primitive cell and folds its bands.", "Excitations within a partly filled d shell can absorb light far below this gap.", "The remaining notes are on the crystal's structure and ground state.", "r²SCAN+U can choose the wrong magnetic order, or give one to a crystal that really has none."], "values": {"band_gap_eV": 2.93, "gap_type": "indirect", "least_direct_gap_eV": 2.99, "sizes_of_the_largest_moments_within_atomic_spheres_μB": {"Co": 2.79, "O": 0.27}}, "structure": {"cell": {"a": 3.717, "b": 13.67, "c": 12.953}, "sites": [["Cs", "4c", 0, 0.0791, 0.25], ["Ba", "8f", 0, 0.3711, 0.0406], ["Co", "4c", 0, 0.8015, 0.25], ["O", "4a", 0, 0, 0], ["O", "4c", 0, 0.3692, 0.25], ["O", "8f", 0, 0.2553, 0.625]], "relaxed_in": "r²SCAN+U (U = 2.3 eV on Co)", "starting_structure": "a calculated one from the Alexandria database"}, "ground_state": {"method": "r²SCAN+U", "program": "dft", "energy_above_hull_meV_per_atom": 45, "band_gap_eV": 1.57, "magnetic_order": "antiferromagnetic"}, "run_times": {"this_property": ["HSE06 single point with band energies (32 atoms, 12 k-points, bands at 7 k-points, spin-polarised): 2.3 min on 32 vCPUs (Intel Xeon)."]}}